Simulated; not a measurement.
{"formula": "Ag3PuCl6", "space_group": "R-3", "property": "band gap", "method": {"name": "HSE06, without phonons or spin–orbit coupling", "program": "dft", "known_error": "We have no test on such magnets, and in our tests on four magnetic dioxides of actinides HSE06 missed the measured gap by 0.3 eV on average."}, "notes": ["The least direct gap is taken within one spin.", "Spin–orbit coupling, which is left out, splits a partly filled f shell, and may change this gap markedly.", "Coordinates of k are in the reciprocal axes of the conventional cell.", "The remaining notes are on the crystal's structure and ground state.", "A partly filled 5f shell has several states in r²SCAN, and a calculation can end in one that is up to 0.1 eV per atom above the lowest, with another gap and another ranking of the magnetic orders.", "r²SCAN puts the filled 5f levels of plutonium too high and the empty ones too low, so the real gap may be much wider than r²SCAN's, as it was by 1.5 to 2 eV in our tests of three dioxides.", "r²SCAN+rVV10 can choose the wrong magnetic order, or give one to a crystal that really has none."], "caution": "The crystal's structure or ground state is in some doubt; see the notes after the results.", "structure": {"cell": {"a": 6.757, "c": 19.259}, "sites": [["Ag", "3a", 0, 0, 0], ["Ag", "6c", 0, 0, 0.3154], ["Pu", "3b", 0, 0, 0.5], ["Cl", "18f", 0.0126, 0.3261, 0.5861]], "relaxed_in": "r²SCAN+rVV10", "starting_structure": "a calculated one from the Alexandria database"}, "values": {"band_gap_eV": 3.36, "gap_type": "indirect, but nearly direct", "least_direct_gap_eV": 3.38, "least_direct_gap_at": "zone-boundary point k = (0.5, 0, 0.5)", "band_gap_with_spin_orbit_eV": null}, "ground_state": {"method": "r²SCAN+rVV10", "program": "dft", "energy_above_hull_meV_per_atom": 52, "band_gap_eV": 1.04, "band_gap_with_spin_orbit_eV": 0.87, "magnetic_order": "ferromagnetic", "kind_of_order_is_decided_in_this_method": false}, "notes_on_the_results": {"notes": ["Both edges belong to the majority spin.", "HSE06 with spin–orbit coupling isn't set up here for magnets. The change that the coupling makes in r²SCAN+rVV10 would leave a gap of 3.19 eV, but what it does to this partly filled shell there needn't hold in HSE06.", "The remaining notes are on the crystal's structure and ground state.", "The ground state's moments on plutonium are the spins alone, without the orbital moments that spin–orbit coupling brings. The real moments on plutonium, and their order, may be quite different, or they may vanish.", "The magnetic order is undecided, since the lowest states are too close to rank with confidence.", "A distortion to a lower symmetry strains the crystal by up to 0.5% and shifts atoms by up to 0.01 Å, which is averaged out in the structure that is given."]}, "run_times": {"this_property": ["HSE06 single point with band energies, 2 runs (10 atoms, 3×3×3 k-mesh, bands at 9 k-points, spin-polarised): 5.1 to 6.0 min each on 16 vCPUs (Intel Xeon).", "PBEsol+U single point, 2 runs (10 atoms, 12 k-points, spin-polarised): 14 to 15 s each on 4 vCPUs (Intel Xeon).", "PBEsol+U search for the lowest filling of the orbitals (10 atoms, 12 k-points, spin-polarised, light settings): 2.6 min on 4 vCPUs (Intel Xeon).", "Together these used 3.2 vCPU-hours."]}}